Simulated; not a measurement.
{"formula": "Ca2Zr7O16", "space_group": "R-3", "property": "Seebeck coefficient against doping and temperature", "of": {"carriers": "electrons"}, "method": {"name": "Boltzmann equation at a constant relaxation time, on r²SCAN's bands with spin–orbit coupling", "program": "The DFT code and BoltzTraP2 26.3.1", "known_error": "In our only tests with gaps over 1 eV in r²SCAN, on three oxides and TiCoSb, whose gaps reach 2.2 eV, it fell short of all 14 measured coefficients, typically by a third. Our checks add no k-points between the lines that a note describes, so a value can occasionally be off by several times what they show, above all where many bands cross near an edge, as in a supercell."}, "notes": ["Each mass is that of one parabolic band with as many electrons and the same conductivity or Seebeck coefficient.", "The values without an axis are for grains of all orientations side by side.", "While one sign of carrier conducts, the coefficient depends on how the relaxation time changes with energy, and not on its length. The second set of values has scattering in proportion to the density of states, which in doped crystals missed measurements by more, nearly always falling short, and sometimes had the wrong sign.", "Doping only moves the Fermi level in the static crystal's bands, which is crude at 10²¹ per cm³. Phonon drag and polarons are left out, and whether the crystal can be so doped or so heated isn't calculated.", "The remaining notes are on the crystal's structure and ground state.", "The gap in r²SCAN is typically 20 to 30% too narrow, by our tests."], "caution": "Some of these results are doubtful; see the notes after them.", "structure": {"cell": {"a": 6.368, "c": 26.512}, "sites": [["Ca", "6c", 0, 0, 0.3331], ["Zr", "3a", 0, 0, 0], ["Zr", "18f", 0.001, 0.3734, 0.8862], ["O", "6c", 0, 0, 0.2386], ["O", "6c", 0, 0, 0.425], ["O", "18f", 0.0086, 0.2903, 0.9599], ["O", "18f", 0.0142, 0.2906, 0.1361]], "relaxed_in": "r²SCAN", "starting_structure": "a guess, made by putting other elements into another crystal's structure, and relaxing or resizing it with learned potentials"}, "values": {"net_doping_per_cm3": [1e+18, 1e+19, 1e+20, 1e+21], "seebeck_coefficient_microvolt_per_K": {"300 K": [-730, -531, -332, -130], "600 K": [-767, -569, -370, -168], "900 K": [-802, -603, -405, -207]}, "seebeck_coefficient_with_scattering_by_density_of_states_microvolt_per_K": {"300 K": [-725, -526, -328, -131], "600 K": [-769, -570, -372, -171], "900 K": [-800, -602, -403, -204]}, "seebeck_coefficient_by_axis_microvolt_per_K": {"a": {"300 K": [-740, -541, -342, -137], "600 K": [-770, -572, -372, -169], "900 K": [-803, -604, -406, -207]}, "c": {"300 K": [-722, -524, -325, -124], "600 K": [-765, -567, -368, -167], "900 K": [-801, -602, -404, -206]}}, "conductivity_over_relaxation_time_1e18_per_ohm_m_s": {"300 K": [0.0066, 0.066, 0.65, 5.8], "600 K": [0.0047, 0.046, 0.46, 4.1], "900 K": [0.0036, 0.036, 0.36, 3.3]}, "conductivity_over_relaxation_time_by_axis_1e18_per_ohm_m_s": {"a": {"300 K": [0.0043, 0.043, 0.42, 4.0], "600 K": [0.0032, 0.032, 0.31, 2.8], "900 K": [0.0025, 0.025, 0.25, 2.3]}, "c": {"300 K": [0.011, 0.11, 1.1, 9.5], "600 K": [0.0076, 0.076, 0.75, 6.7], "900 K": [0.0059, 0.059, 0.59, 5.4]}}, "fermi_level_above_the_conduction_band_bottom_eV": {"300 K": [-0.17, -0.11, -0.05, 0.02], "600 K": [-0.38, -0.27, -0.14, -0.01], "900 K": [-0.61, -0.43, -0.25, -0.06]}, "conductivity_mass_in_electron_masses": {"300 K": [4.3, 4.3, 4.3, 4.9], "600 K": [6.1, 6.1, 6.1, 6.8], "900 K": [7.8, 7.8, 7.8, 8.5]}, "seebeck_mass_in_electron_masses": {"300 K": [6.2, 6.2, 6.1, 5.0], "600 K": [4.2, 4.2, 4.1, 3.6], "900 K": [3.6, 3.6, 3.6, 3.4]}, "highest_power_factor_over_relaxation_time_1e10_W_per_m_K2_s": {"300 K": 11, "600 K": 12, "900 K": 14}, "doping_at_that_power_factor_per_cm3": {"300 K": 5e+20, "600 K": 7e+20, "900 K": 1e+21}, "seebeck_coefficient_at_that_power_factor_microvolt_per_K": {"300 K": -188, "600 K": -195, "900 K": -207}, "gap_of_these_bands_eV": 4.43}, "ground_state": {"method": "r²SCAN", "program": "dft", "energy_above_hull_meV_per_atom": 0, "magnetic_order": "none"}, "notes_on_the_results": {"notes": ["The bands have a gap of 4.43 eV, against a gap of 4.43 eV without spin–orbit coupling.", "Within 0.3 eV of their bottom, the conduction bands have minima at the zone-boundary point k = (0, 0.5, 1) (3 valleys), at a point near k = (0.18, 0.15, 1.4) (6 valleys, 0.18 eV higher) and at a point near k = (0.26, −0.04, 1.18) (6 valleys, 0.29 eV higher). Here k is in the reciprocal axes of the conventional cell. Valleys with a barrier of under 15 meV between them count as one. Where two bands cross, the interpolation can make the crossing look like a valley.", "The sums count the calculated bands' states within 1.2 eV of the band edges, with BoltzTraP2's limit on the Fermi function's argument (fd._FD_XMAX) set to 60. For the second set, our script finds the mean squared velocity at each energy in bins of 0.005 meV, on up to eight randomly shifted k-meshes.", "BoltzTraP2 interpolated the bands from 466 k-points that symmetry leaves distinct, and misses further points near the edges by about 1 meV. The crystal's lattice planes lie up to 8.8 Å apart, so each k-point near a band edge was put on a line of 16 across the zone, at right angles to those planes. As a check, the sums were repeated with lines of half as many, and with a Fourier series that is smoother from one line to the next, each time with other random shifts. That changes the given tables of Seebeck coefficients and conductivities by 1% or less, with a coefficient's size taken as at least 86 μV/K and at most 500.", "The highest power factor is sought among the dopings of 10¹⁷ to 10²¹ per cm³ that give the coefficient the carriers' own sign, and leave the Fermi level within 0.5 eV of the gap. At 900 K it is still rising at one of those limits."]}, "run_times": {"this_property": ["r²SCAN+SOC single point with band energies, 4 runs (25 atoms, 32 k-points): from 43 s (bands at 35 k-points) to 5.1 min (bands at 188 k-points) on 16 vCPUs, summing to 13 min.", "BoltzTraP2, band interpolation and Boltzmann transport, 3 runs (25 atoms, 24 bands): from 29 s (234 irreducible k-points) to 35 s (466 irreducible k-points) on 4 vCPUs (AMD EPYC), summing to 97 s.", "BoltzTraP2, band interpolation and search for valleys (25 atoms, 24 bands, 96 irreducible k-points): 2 s on 4 vCPUs (AMD EPYC).", "Together these used 3.5 vCPU-hours."]}}